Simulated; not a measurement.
{"formula": "FeV3S6", "space_group": "P6_322", "property": "Bader charges", "method": {"name": "r²SCAN, with Bader's analysis of the density", "program": "our DFT code", "known_error": "In our tests on over 100 crystals, our DFT code's and VASP's mean charges of an element differed by 0.01 e in the median, and by about 0.3 e at most, in perchlorates, where our DFT code's match a calculation with all the electrons."}, "notes": ["A Bader charge is not an oxidation state: in a salt it's usually smaller, and in an alloy it also counts how the atoms share the space.", "Our own script averages the atoms' charges, and gives any maximum of the density on a bond between two like atoms of a non-metal or metalloid to those atoms.", "Electrons between the atoms, as in an electride, count as an atom's unless the density has a maximum there.", "The remaining notes are on the crystal's structure and ground state.", "Without a U, r²SCAN can turn an insulating sulfide or selenide with moments into a metal, as r²SCAN did GaV₄S₈ in our tests, though most such metals had no gap in HSE06 either.", "r²SCAN can give a metal moments that are too large, or that the real one lacks, and can choose the wrong order."], "caution": "The crystal's structure or ground state is in some doubt; see the notes after the results.", "structure": {"cell": {"a": 5.571, "c": 12.077}, "sites": [["Fe", "2c", "1/3", "2/3", 0.25], ["V", "2a", 0, 0, 0], ["V", "4f", "1/3", "2/3", 0.5033], ["S", "12i", 0.0023, 0.3352, 0.3789]], "relaxed_in": "r²SCAN", "starting_structure": "a guess, made by putting other elements into another crystal's structure, and relaxing or resizing it with learned potentials"}, "values": {"mean_charges_e": {"Fe": 1.12, "V": 1.45, "S": -0.91}, "mean_basin_volumes_Å3": {"Fe": 10.3, "V": 9.2, "S": 20.7}}, "ground_state": {"method": "r²SCAN", "program": "our DFT code", "energy_above_hull_meV_per_atom": 59, "magnetic_order": "antiferromagnetic"}, "notes_on_the_results": {"notes": ["The remaining notes are on the crystal's structure and ground state.", "Another structure of this formula, one from the Materials Project in space group R-3, lies 10 meV per atom below the crystal.", "A non-collinear magnetic order, of which none was calculated, is likely to be lower.", "In its magnetic order, a distortion strains the crystal by up to 0.3% and shifts atoms by up to 0.03 Å, which is averaged out in the structure that is given."]}, "run_times": {"this_property": ["Our DFT code, r²SCAN single point with Bader charges (40 atoms, 144 k-points, spin-polarised): 5.7 min on 16 vCPUs (AMD EPYC)."]}}